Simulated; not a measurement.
{"formula": "Sr3SnN", "space_group": "P-1", "property": "electric field gradients and quadrupole couplings", "method": {"name": "r²SCAN+rVV10", "program": "dft", "known_error": "In our tests on 74 crystals, 83 quadrupole couplings of various elements lay typically 10% from the measured ones, and within 25% four times in five, though small ones can be far off."}, "notes": ["The gradients are for atoms at rest. Vzz is the tensor's principal value of largest size. A coupling is the size of eQVzz/h, for the isotope's tabulated quadrupole moment Q (Stone, IAEA, INDC(NDS)-0833, 2021). A site's number counts its element's sites in the structure's order.", "Spin–orbit coupling is left out, which can move the gradients at and beside Sn. In our tests it moved some heavy elements' by next to nothing, and Bi's in Bi₂Se₃ by over half."], "caution": "Some of these results are doubtful; see the notes after them.", "values": {"sites": {"Sr1": {"Vzz_1e21_V_per_m2": 7.82, "asymmetry": 0.97, "isotope": "87Sr", "quadrupole_coupling_size_MHz": 57.7, "highest_NQR_line_MHz": 8.83}, "Sr2": {"Vzz_1e21_V_per_m2": -8.13, "asymmetry": 0.27, "isotope": "87Sr", "quadrupole_coupling_size_MHz": 59.9, "highest_NQR_line_MHz": 9.93}, "Sr3": {"Vzz_1e21_V_per_m2": 7.49, "asymmetry": 0.48, "isotope": "87Sr", "quadrupole_coupling_size_MHz": 55.3, "highest_NQR_line_MHz": 9.04}, "Sn": {"Vzz_1e21_V_per_m2": 15.8, "asymmetry": 0.8}, "N": {"Vzz_1e21_V_per_m2": 2.26, "asymmetry": 0.61, "Vzz_axis": "at 79° to its shortest bond (to Sr)", "isotope": "14N", "quadrupole_coupling_size_MHz": 1.12, "highest_NQR_line_MHz": 1.01}}}, "structure": {"cell": {"a": 5.871, "b": 6.95, "c": 7.594, "alpha": 90.5, "beta": 87.55, "gamma": 73.93}, "sites": [["Sr", "2i", 0.1295, 0.4142, 0.3059], ["Sr", "2i", 0.2216, 0.167, 0.8707], ["Sr", "2i", 0.2814, 0.8559, 0.4526], ["Sn", "2i", 0.3301, 0.6714, 0.9211], ["N", "2i", 0.1145, 0.2101, 0.5634]], "relaxed_in": "r²SCAN+rVV10", "starting_structure": "a calculated one from the Alexandria database"}, "ground_state": {"method": "r²SCAN+rVV10", "program": "dft", "energy_above_hull_meV_per_atom": 87, "magnetic_order": "none"}, "notes_on_the_results": {"notes": ["By Löwdin's projections, N's p orbital along the axis of Vzz holds 1.35 electrons, and the two across it 1.42 each on average. These counts move charge from anions to cations, so they compare only between sites with like neighbours, and to about 0.03 electron. In our tests an imbalance of under 0.2 electron followed the gradient poorly.", "Where the asymmetry is near 1, Vzz's sign and axis say little.", "The remaining notes are on the crystal's structure and ground state.", "Another structure of this formula, one from OQMD in space group Pm-3m, lies 76 meV per atom below the crystal.", "At its size, the gap in r²SCAN+rVV10 is typically 20 to 40% too narrow, by our tests, and can be under half the real one."]}, "run_times": {"this_property": ["r²SCAN+rVV10 single point with electric field gradients (10 atoms, 144 k-points): 6 s on 16 vCPUs (AMD EPYC).", "r²SCAN+rVV10 single point (10 atoms, 144 k-points): 22 s on 16 vCPUs (Intel Xeon).", "Together these used 7.5 vCPU-minutes."]}}